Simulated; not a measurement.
{"formula": "LaRu2Sb2", "space_group": "P4/nmm", "property": "Mössbauer parameters", "of": {"nucleus": "121Sb"}, "method": {"name": "r²SCAN", "program": "dft", "known_error": "In our tests its isomer shifts missed 16 measured ones by 0.5 mm/s on average, and its quadrupole couplings missed 83 measured ones of various elements, three of them Sb's, by 10% in the median."}, "notes": ["The parameters are for atoms at rest. Velocities are for the γ ray of 37.13 keV. The coupling is eQVzz, for the ground level's tabulated quadrupole moment Q of −543 mb (Stone, IAEA, INDC(NDS)-0833, 2021). A site's number counts its element's sites in the structure's order.", "The isomer shift is against InSb, from the density at the nucleus by a straight line that is fitted to the measured shifts of 16 sites. In our tests that line put InSb itself at +0.47 mm/s, and not at zero. How well it ranks similar crystals hasn't been tested.", "Spin–orbit coupling is left out, which can move the gradients at and beside Sb. In our tests it moved some heavy elements' by next to nothing, and Bi's in Bi₂Se₃ by over half."], "values": {"sites": {"Sb1": {"isomer_shift_mm_per_s": 1.8, "quadrupole_coupling_mm_per_s": 5.12, "Vzz_1e21_V_per_m2": -11.7, "asymmetry": 0, "Vzz_axis": "along c"}, "Sb2": {"isomer_shift_mm_per_s": 2.43, "quadrupole_coupling_mm_per_s": 3.33, "Vzz_1e21_V_per_m2": -7.6, "asymmetry": 0, "Vzz_axis": "along c (towards a neighbouring Ru)"}}, "mean_isomer_shift_mm_per_s": 2.11}, "structure": {"origin_choice": 2, "cell": {"a": 4.569, "c": 10.368}, "sites": [["La", "2c", 0.25, 0.25, 0.2491], ["Ru", "2a", 0.75, 0.25, 0], ["Ru", "2c", 0.25, 0.25, 0.624], ["Sb", "2b", 0.75, 0.25, 0.5], ["Sb", "2c", 0.25, 0.25, 0.8732]], "relaxed_in": "r²SCAN", "starting_structure": "a calculated one from the Open Quantum Materials Database"}, "ground_state": {"method": "r²SCAN", "program": "dft", "energy_above_hull_meV_per_atom": 93, "magnetic_order": "none"}, "notes_on_the_results": {"notes": ["By Löwdin's projections, Sb1's valence shell holds 1.48 s and 3.31 p electrons, of which the p orbital along the axis of Vzz holds 1.20 electrons, and the two across it 1.05 each on average; Sb2's valence shell holds 1.45 s and 3.37 p electrons, of which the p orbital along the axis of Vzz holds 1.15 electrons, and the two across it 1.11 each on average. These counts move charge from anions to cations, so they compare only between sites with like neighbours, and to about 0.03 electron. In our tests an imbalance of under 0.2 electron followed the gradient poorly. In a few test crystals an s electron was worth about −19 mm/s of shift, and a p electron +1."]}, "run_times": {"this_property": ["r²SCAN single point with electric field gradients (10 atoms, 1,800 k-points): 20 s on 16 vCPUs (AMD EPYC).", "r²SCAN single point with electric field gradients (10 atoms, 864 k-points): 35 s on 4 vCPUs (AMD EPYC).", "r²SCAN single point (10 atoms, 432 k-points): 33 s on 4 vCPUs (AMD EPYC).", "Together these used 9.9 vCPU-minutes."]}}